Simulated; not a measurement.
{"formula": "Ho3Pd4Ge4", "space_group": "Immm", "property": "Bader charges", "method": {"name": "r²SCAN, with Bader's analysis of the density", "program": "our DFT code", "known_error": "In our tests on ten compounds of lanthanides with 4f in the core, our DFT code's charge on the lanthanide was 0.03 to 0.08 e higher than VASP's, and no other element's differed by more."}, "notes": ["Sites are numbered by element in the order of the structure's list, and are given only where an element's atoms differ by 0.05 e or more.", "A Bader charge is not an oxidation state: in a salt it's usually smaller, and in an alloy it also counts how the atoms share the space.", "Our own script averages the atoms' charges, and gives any maximum of the density on a bond between two like atoms of a non-metal or metalloid to those atoms.", "Electrons between the atoms, as in an electride, count as an atom's unless the density has a maximum there.", "The remaining notes are on the crystal's structure and ground state.", "Ho is calculated as trivalent, with its 4f electrons held in the core, so their moment and levels are left out. Its PAW file is pslibrary's, regenerated with an added f projector that was set by agreement with VASP."], "structure": {"cell": {"a": 4.142, "b": 7.043, "c": 13.866}, "sites": [["Ho", "2a", 0, 0, 0], ["Ho", "4j", 0.5, 0, 0.3736], ["Pd", "8l", 0, 0.2987, 0.3242], ["Ge", "4h", 0, 0.1876, 0.5], ["Ge", "4i", 0, 0, 0.2177]], "relaxed_in": "r²SCAN", "starting_structure": "a measured one from the Crystallography Open Database"}, "values": {"mean_charges_e": {"Ho": 1.64, "Pd": -0.68, "Ge": -0.55}, "charges_of_unlike_sites_e": {"Ge1": -0.97, "Ge2": -0.12}, "mean_basin_volumes_Å3": {"Ho": 15.9, "Pd": 19.2, "Ge": 19.4}}, "ground_state": {"method": "r²SCAN", "program": "our DFT code", "energy_above_hull_meV_per_atom": 0, "magnetic_order_without_4f_moments": "none"}, "run_times": {"this_property": ["Our DFT code, r²SCAN single point with Bader charges (11 atoms, 432 k-points): 48 s on 4 vCPUs (AMD EPYC)."]}}